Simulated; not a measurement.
{"formula": "LaAuO3", "space_group": "Pbcm", "property": "effective masses", "method": {"name": "r²SCAN without spin–orbit coupling or phonons, as the bare bands' conductivity masses, averaged over each edge's carriers at 300 K", "program": "The DFT code and BoltzTraP2 26.3.1"}, "notes": ["A carrier's mass is the harmonic mean over directions.", "The distance to the next band is the least at one k-point, among the states within 0.1 eV of the edge.", "Spin–orbit coupling on its heavy atoms can change the masses markedly.", "Coordinates of k are in the reciprocal axes of the conventional cell.", "The remaining notes are on the crystal's structure and ground state.", "In our tests on compounds of Rh, Ir, Pd, Pt or Au with oxygen or a halogen, the gap in r²SCAN was typically 30 to 50% narrower than HSE06's, which may itself be too wide."], "caution": "Some of these results are doubtful; see the notes after them.", "structure": {"cell": {"a": 4.045, "b": 13.111, "c": 5.705}, "sites": [["La", "4d", 0.235, 0.0818, 0.25], ["Au", "4d", 0.428, 0.8295, 0.25], ["O", "4c", 0.3311, 0.25, 0], ["O", "8e", 0.2438, 0.5795, 0.5061]], "relaxed_in": "r²SCAN", "starting_structure": "a measured one from the Crystallography Open Database"}, "values": {"electron_mass_mₑ": 3.3, "electron_masses_by_direction_mₑ": {"along c": 1.5, "along a": 5.3, "along b": 17}, "electron_density_of_states_mass_mₑ": 11, "effective_density_of_conduction_states_at_300_K_per_cm3": 9.1e+20, "conduction_bottom_at": "near k = (0, 0.5, 0.31)", "distance_to_the_next_conduction_band_eV": 0.0, "hole_mass_mₑ": 1.9, "hole_masses_by_direction_mₑ": {"along b": 1.1, "along c": 1.5, "along a": 19}, "hole_density_of_states_mass_mₑ": 5.1, "effective_density_of_valence_states_at_300_K_per_cm3": 2.9e+20, "valence_top_at": "near k = (0.03, 0, 0.33)", "distance_to_the_next_valence_band_eV": 0.01}, "ground_state": {"method": "r²SCAN", "program": "dft", "energy_above_hull_meV_per_atom": 0, "magnetic_order": "none"}, "notes_on_the_results": {"notes": ["The conduction band comes within 0.02 eV of its bottom at a point near k = (0.03, 0, 0.33) too.", "Two bands meet at the conduction bottom."], "on_the_method": {"known_error": "We have no test on bands as narrow as its electrons', whose masses depend strongly on the functional, and whose real carriers often hop as small polarons."}}, "run_times": {"this_property": ["r²SCAN single point with band energies, 6 runs (20 atoms, 32 k-points): from 9 s (bands at 45 k-points) to 37 s (bands at 320 k-points) on 16 vCPUs (AMD EPYC), summing to 2.6 min.", "r²SCAN single point with band energies (20 atoms, 32 k-points, bands at 1 k-point): 11 s on 4 vCPUs (AMD EPYC).", "BoltzTraP2, band interpolation and Boltzmann transport (20 atoms, 8 bands, 753 irreducible k-points): 21 s on 4 vCPUs (AMD EPYC).", "Together these used 44 vCPU-minutes."]}}